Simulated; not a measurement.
{"formula": "KGaGe2F8", "space_group": "P-1", "property": "spin–orbit splittings at the band edges", "method": {"name": "r²SCAN with spin–orbit coupling", "program": "dft", "known_error": "In our tests on 11 semiconductors with no atom heavier than tellurium, r²SCAN's split-off energies were typically 5% under the measured ones (in Carrier and Wei, arXiv:cond-mat/0403409), while its gaps are usually too narrow, and its spin splittings have had only one test against measurement (Sakano et al., arXiv:1205.3005)."}, "notes": ["The bands, and so the gap, were made self-consistent with spin–orbit coupling, with no atom moved.", "The crystal has an inversion, which with time reversal keeps every level twofold, so no band's spins are split.", "Coordinates of k are in the reciprocal axes of the conventional cell.", "The remaining notes are on the crystal's structure and ground state.", "The gap of a halide in r²SCAN+rVV10 is typically 25 to 35% too narrow, by our tests."], "caution": "The crystal's structure or ground state is in some doubt; see the notes after the results.", "values": {"r²SCAN_gap_without_the_coupling_eV": 4.5, "r²SCAN_gap_with_the_coupling_eV": 4.5, "valence_top_at": "zone-boundary point k = (0.5, 0, 0)", "conduction_bottom_at": "zone-boundary point k = (0.5, 0, 0)", "valence_spin_splitting_meV": 0, "valence_spin_splitting_coefficient_α_eV_Å": 0, "conduction_spin_splitting_meV": 0, "conduction_spin_splitting_coefficient_α_eV_Å": 0}, "structure": {"cell": {"a": 5.157, "b": 5.045, "c": 7.012, "alpha": 96.06, "beta": 100.1, "gamma": 93.16}, "sites": [["K", "1a", 0, 0, 0], ["Ga", "1b", 0, 0, 0.5], ["Ge", "2i", 0.469, 0.5456, 0.2763], ["F", "2i", 0.0512, 0.2745, 0.3601], ["F", "2i", 0.2643, 0.8233, 0.3776], ["F", "2i", 0.2726, 0.1532, 0.723], ["F", "2i", 0.2841, 0.5963, 0.0387]], "relaxed_in": "r²SCAN+rVV10", "starting_structure": "a calculated one from the Alexandria database"}, "ground_state": {"method": "r²SCAN+rVV10", "program": "dft", "energy_above_hull_meV_per_atom": 78, "magnetic_order": "none"}, "notes_on_the_results": {"notes": ["Without the coupling, neither edge is a threefold level that lies clear of the other bands, so no split-off energy is given.", "The remaining notes are on the crystal's structure and ground state.", "The crystal's relaxation moved far from the starting structure.", "The crystal's strongest bonds, judged by their lengths, formed layers before its relaxation, and now form a three-dimensional network."]}, "run_times": {"this_property": ["r²SCAN single point (12 atoms, 60 k-points): 13 s on 4 vCPUs (Intel Xeon).", "r²SCAN single point (12 atoms, 240 k-points): 10 s on 16 vCPUs (Intel Xeon).", "r²SCAN single point with band energies (12 atoms, 60 k-points, bands at 178 k-points): 6 s on 16 vCPUs (AMD EPYC).", "r²SCAN single point with band energies (12 atoms, 60 k-points, bands at 24 k-points): 11 s on 4 vCPUs (Intel Xeon).", "r²SCAN+SOC single point with band energies (12 atoms, 60 k-points, with a search for the band edges over many further k-points): 9 s on 16 vCPUs (AMD EPYC).", "Together these used 8.3 vCPU-minutes."]}}